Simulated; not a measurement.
{"formula": "Y3TaO7", "space_group": "C222_1", "property": "point defect", "of": {"defect": "Gd on Y's site", "site": ["Y", "4a", -0.0324, 0, 0]}, "method": {"name": "HSE06 supercell at one k-point, with the atoms held where r²SCAN left them after a search in PBEsol, and corrected for its size, with the 4f electrons of Gd held in the core, as many as Gd³⁺ has", "program": "VASP 6.6.1, with our DFT code for the band gap and the permittivities, and pydefect 0.10.1 for the correction", "known_error": "This sort of defect wasn't checked systematically, but donors' levels deeper than 0.1 eV were 0.3 eV from measured ones on average, and anion vacancies' 0.5 eV; any level at which the 4f shell of Gd gains or loses an electron is missing, and so is any charge that needs one; it binds localised holes less deeply than our study in r²SCAN, by up to 2 eV in the widest gaps."}, "notes": ["An electron that might trap itself beside it wasn't sought.", "The remaining notes are on the crystal's structure and ground state.", "In a wide-gap oxide of Ti, V, Nb, Ta, Mo or W, the gap in r²SCAN is typically 0 to 15% below the measured edge of absorption, by our tests."], "caution": "Some of these results are doubtful; see the notes after them.", "structure": {"cell": {"a": 7.505, "b": 10.491, "c": 7.432}, "sites": [["Y", "4a", -0.0324, 0, 0], ["Y", "8c", 0.2328, 0.2675, 0.2579], ["Ta", "4a", 0.4982, 0, 0], ["O", "4b", 0, 0.1396, 0.25], ["O", "4b", 0, 0.433, 0.25], ["O", "4b", 0, 0.8712, 0.25], ["O", "8c", 0.1804, 0.3717, 0.5425], ["O", "8c", 0.2046, 0.3772, 0.9755]], "relaxed_in": "r²SCAN", "starting_structure": "a measured one from the Crystallography Open Database"}, "values": {"stable_charges": null, "transition_levels": null}, "ground_state": {"method": "r²SCAN", "program": "our DFT code", "energy_above_hull_meV_per_atom": 0, "magnetic_order": "none"}, "notes_on_the_results": {"notes": ["Charges from +4 to −2 were calculated, in a supercell of 66 atoms whose images lie 9.8 Å apart. There, at one mean-value k-point, away from Γ, VASP relaxed 22 defect structures with PBEsol, and then, with r²SCAN, the best at each charge that the defect held. A relaxation stops, often at its first step in the second functional, once it is predicted to gain under 4 meV more in the first or 8 meV in the second, and that gain is counted. One that runs out of steps may have up to 50 meV left. The size correction (after Kumagai and Oba) uses a static permittivity of 22 to 24 by axis. Of two sites it is on the one that is lowest at a charge of 0, by 0.11 eV in PBEsol. Its other charges were started only there, and on another site its levels may differ.", "VASP then ran HSE06 on six of the defect's structures and on the perfect cell, with the atoms held. Those are the states that were stable in r²SCAN or might become so, and the hybrid hasn't tested any other charge. The valence-band top is the perfect cell's highest level, moved by r²SCAN's step from its k-point to the true top, and the gap of 5.1 eV is HSE06's by our DFT code. These values leave out spin–orbit coupling, which narrows the ground state's gap by 0.07 eV.", "Its levels in HSE06 aren't settled, since the study in r²SCAN, with self-interaction taken out, traps a hole on it, and the hybrid binds it less than that study does, and by under 0.6 eV if at all, on a structure from that study.", "Counting from the valence-band top, the study from r²SCAN's energies, in the same gap, has (+3/+1) unsettled at 0.22 eV; (+1/0) at 0.69 eV; (0/−2) at 4.26 eV. That study's energy at a charge of +1 isn't plain r²SCAN's, whose self-interaction tends to spread a carrier. The trapped hole's energy is taken from its orbital, as calculated in the same structure without that carrier. Not all of that study's levels are settled.", "These further numbers aren't settled. By HSE06's own states, at +3, +2, +1, 0, −1 and −2, (+3/+2) lies 0.20 eV above the valence-band top, the metastable (+1/0) lies 0.38 eV above the valence-band top, (+2/0) lies 0.40 eV above the valence-band top and (0/−2) lies 0.84 eV below the conduction-band bottom.", "Another form of this crystal is 1 meV per atom lower, so this one may be unstable to a distortion that this supercell can't hold."]}, "run_times": {"this_property": ["Our DFT code, r²SCAN single point (22 atoms, 36 k-points): 15 s on 4 vCPUs (AMD EPYC).", "Our DFT code, HSE06 single point with band energies (22 atoms, 3×3×3 k-mesh, bands at 4 k-points): 82 s on 16 vCPUs (AMD EPYC).", "Our DFT code, r²SCAN single point with band energies (22 atoms, 64 k-points, bands at 4 k-points): 20 s on 4 vCPUs (AMD EPYC).", "Our DFT code, r²SCAN DFPT Γ-point phonons, permittivity and Born charges with their ground state (22 atoms, 36 k-points, further k-points of its own for the field's response): 81 s on 16 vCPUs (AMD EPYC).", "pydefect, finite-size charge corrections, 36 runs: 2 to 6 s each on 4 vCPUs, summing to 1.8 min.", "Its runs, timed or not, include those on the perfect crystal, and the semilocal search for the defect's structures."]}}